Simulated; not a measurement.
{"formula": "Fe4NiRh", "space_group": "C2/m", "property": "relaxed structure and formation energy", "method": {"name": "r²SCAN", "program": "dft", "known_error": "On magnetic metals in our tests, it missed measured formation enthalpies by 0.08 eV per atom and volumes by 2% on average. Its competing phases and elements may have used any of our builds. Put on one zero, their energies agreed within 0.13 meV per atom in nine of ten, but about one magnetic run in fifty ended in another state."}, "notes": ["A learned potential took the relaxation's first steps, and DFT finished it. No distortion of lower symmetry was looked for, except any that an order of spins or orbitals brings, so the crystal may be unstable against one.", "The hull is built from a list of measured and predicted phases of these elements, in the same method. Most of those were relaxed by a learned potential and then loosely by DFT, which in a few left the potential's cell as it was.", "In our tests the cohesive energies of 22 transition metals missed by 0.4 eV per atom on average, and a compound carries its elements' errors in proportion.", "The states at the Fermi level are averaged over about 0.1 eV.", "A label such as Fe1 counts that element's sites, in the structure's order.", "The formation energy is relative to ferromagnetic bcc Fe, ferromagnetic fcc Ni and fcc Rh.", "Our list of phases has no other structure of this formula, so none was compared.", "r²SCAN puts the magnetic metals Cr, Fe and Co too low in energy beside many of their compounds, so one that has been made can seem unstable, most of all where that element is among its competing phases. In our tests, the formation energies of CoSb, Co₂P, Zr₂Co, HfCo₂, FeGe, FeSi and Cr₃Si lay about 0.1 to 0.2 eV per atom above measured ones, but those of Pt's alloys with Cr or Fe (CrPt₃, FePt, FePt₃ and Fe₃Pt) lay about as far below.", "The calculation leaves out spin–orbit coupling, which is strong on Rh, and can change or remove the moments, and with them the order and any gap.", "r²SCAN can give a metal moments that are too large, or that the real one lacks, and can choose the wrong order."], "values": {"formation_energy_eV_per_atom": -0.099, "energy_above_hull_meV_per_atom": 46, "cohesive_energy_eV_per_atom": 4.89, "band_gap_eV": 0.0, "states_at_fermi_level_per_eV_per_atom": 0.8, "unenhanced_sommerfeld_coefficient_mJ_per_K2_per_mol_of_atoms": 1.88, "density_g_per_cm3": 8.69, "volume_Å3_per_atom": 12.26, "magnetic_order": "ferromagnetic", "kind_of_order_is_decided_in_this_method": true, "net_moment_μB_per_formula_unit": 13.56, "dimensions_of_bonding": 3, "is_polar": false, "nearest_neighbours_Å": {"Fe–Fe": 2.47, "Fe–Ni": 2.5, "Fe–Rh": 2.55}, "neighbours": {"Fe1": "9 Fe at 2.49 to 3.01 Å, 2 Ni at 2.51 Å and 3 Rh (2 at 2.55 and 1 at 2.94 Å)", "Fe2": "9 Fe at 2.47 to 3.01 Å, 2 Ni at 2.50 Å and 2 Rh at 2.55 Å [1 more Ni at 2.96 Å]", "Ni": "8 Fe (4 at 2.50 and 4 at 2.51 Å), 2 Rh at 2.82 Å and 2 Ni at 2.93 Å", "Rh": "10 Fe (8 at 2.55 and 2 at 2.94 Å), 2 Ni at 2.82 Å and 2 Rh at 2.93 Å"}, "lowest_mixture_of_other_formulas": [{"formula": "Fe3Rh", "space_group": "P4/mmm", "share_of_atoms": 0.667, "formation_energy_eV_per_atom": -0.165, "structure_is_from": "Alexandria"}, {"formula": "FeNi", "space_group": "P4/mmm", "share_of_atoms": 0.333, "formation_energy_eV_per_atom": -0.105, "structure_is_from": "the Materials Project"}], "energy_above_that_mixture_meV_per_atom": 46}, "structure": {"cell": {"a": 9.329, "b": 2.933, "c": 5.63, "beta": 107.31}, "sites": [["Fe", "4i", 0.33, 0, 0.6726], ["Fe", "4i", 0.3321, 0, 0.1594], ["Ni", "2a", 0, 0, 0], ["Rh", "2c", 0, 0, 0.5]], "relaxed_in": "r²SCAN", "before_relaxation": {"source": "a calculated one from the Alexandria database", "space_group": "C2/m", "cell": {"a": 9.338, "b": 2.969, "c": 5.615, "beta": 107.28}, "sites": [["Fe", "4i", 0.3281, 0, 0.6721], ["Fe", "4i", 0.3307, 0, 0.1584], ["Ni", "2a", 0, 0, 0], ["Rh", "2c", 0, 0, 0.5]]}}, "run_times": {"relaxation_and_ground_state": ["The learned potential PET-OMat, first guess at the structure, which DFT may not use (6 atoms): 9 s on 4 vCPUs (Intel Xeon).", "r²SCAN single point, 9 runs (6 atoms): from 10 s (120 k-points, spin-polarised) to 26 s (560 k-points, spin-polarised, light settings) on 4 vCPUs (AMD EPYC), summing to 2.8 min.", "r²SCAN single point, 23 runs (spin-polarised): from 8 s (12 atoms, 270 k-points, light settings) to 30 s (12 atoms, 594 k-points) on 16 vCPUs (AMD EPYC), summing to 5.8 min.", "r²SCAN relaxation, 4 runs (spin-polarised): from 17 s (6 atoms, 540 k-points, 6 steps) to 57 s (12 atoms, 280 k-points, 7 steps) on 16 vCPUs (AMD EPYC), summing to 2.7 min.", "r²SCAN single point with band energies, 2 runs (6 atoms, 1,152 k-points, bands at 401 k-points, spin-polarised): 18 to 21 s each on 16 vCPUs (AMD EPYC).", "Together these used 2.6 vCPU-hours."]}}